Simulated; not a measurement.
{"formula": "Ba3YPd2O9", "space_group": "P-3m1", "property": "Bader charges", "method": {"name": "r²SCAN, with Bader's analysis of the density", "program": "our DFT code", "known_error": "In our tests on over 100 crystals, our DFT code's and VASP's mean charges of an element differed by 0.01 e in the median, and by about 0.3 e at most, in perchlorates, where our DFT code's match a calculation with all the electrons."}, "notes": ["Sites are numbered by element in the order of the structure's list, and are given only where an element's atoms differ by 0.05 e or more.", "A Bader charge is not an oxidation state: in a salt it's usually smaller, and in an alloy it also counts how the atoms share the space.", "Our own script averages the atoms' charges, and gives any maximum of the density on a bond between two like atoms of a non-metal or metalloid to those atoms.", "Electrons between the atoms, as in an electride, count as an atom's unless the density has a maximum there.", "The remaining notes are on the crystal's structure and ground state.", "Without a U, r²SCAN can turn an insulating oxide or halide with moments into a metal.", "r²SCAN can give a metal moments that are too large, or that the real one lacks, and can choose the wrong order."], "caution": "The crystal's structure or ground state is in some doubt; see the notes after the results.", "values": {"mean_charges_e": {"Ba": 1.59, "Y": 2.18, "Pd": 1.57, "O": -1.12}, "charges_of_unlike_sites_e": {"O1": -1.08, "O2": -1.14}, "mean_basin_volumes_Å3": {"Ba": 21.9, "Y": 11.6, "Pd": 10.4, "O": 12.5}}, "structure": {"cell": {"a": 5.819, "c": 7.188}, "sites": [["Ba", "1a", 0, 0, 0], ["Ba", "2d", "1/3", "2/3", 0.3178], ["Y", "1b", 0, 0, 0.5], ["Pd", "2d", "1/3", "2/3", 0.8367], ["O", "3e", 0.5, 0, 0], ["O", "6i", 0.1758, 0.8242, 0.6797]], "relaxed_in": "r²SCAN", "starting_structure": "a calculated one from the Alexandria database"}, "ground_state": {"method": "r²SCAN", "program": "our DFT code", "energy_above_hull_meV_per_atom": 58, "magnetic_order": "ferromagnetic", "kind_of_order_is_decided_in_this_method": false}, "notes_on_the_results": {"notes": ["The remaining notes are on the crystal's structure and ground state.", "Another structure of this formula, one built by analogy with a form of Ba₃YIr₂O₉, in space group P6_3/mmc, lies 57 meV per atom below the crystal.", "The Pd ions lie on a symmetry axis and, by a rough count from the net moment, may have their d level partly filled. Uniform strains that split it led to no clearly lower state, but no run started from a Jahn–Teller distortion that alternates from ion to ion. So r²SCAN could have missed a gap that needs such a distortion, or an order of the orbitals or charges.", "The ground state's Fermi level lies about 0.2 eV below a gap of about 0.6 eV, with 1 hole between them for every 15 atoms."]}, "run_times": {"this_property": ["Our DFT code, r²SCAN single point with Bader charges (15 atoms, 525 k-points, spin-polarised): 35 s on 16 vCPUs (Intel Xeon)."]}}